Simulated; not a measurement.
{"formula": "Ga4B6O15", "space_group": "R3", "property": "band gap", "method": {"name": "HSE06, without phonons or spin–orbit coupling, but for the values that name the coupling", "program": "dft"}, "notes": ["HSE06's band edges were sought on its k-mesh, at points where the ground state's bands lie at or near their edges, and where its own levels pointed to a narrower gap. So a place that symmetry doesn't fix is usually taken from those bands, and is only rough.", "Coordinates of k are in the reciprocal axes of the conventional cell."], "values": {"band_gap_eV": 6.62, "gap_type": "indirect", "valence_top_at": "near zone-boundary point k = (1, 0, 0)", "conduction_bottom_at": "Γ", "least_direct_gap_eV": 6.89, "least_direct_gap_at": "Γ", "band_gap_with_spin_orbit_eV": 6.62}, "structure": {"cell": {"a": 11.854, "c": 6.572}, "sites": [["Ga", "3a", 0, 0, 0], ["Ga", "9b", 0.0283, 0.7707, 0.0593], ["B", "9b", 0.1832, 0.0448, 0.3174], ["B", "9b", 0.1953, 0.725, 0.3241], ["O", "9b", 0.0538, 0.1528, 0.1888], ["O", "9b", 0.0717, 0.6842, 0.2629], ["O", "9b", 0.1542, 0.1201, 0.8558], ["O", "9b", 0.1614, 0.0337, 0.5264], ["O", "9b", 0.1779, 0.7968, 0.9006]], "relaxed_in": "r²SCAN", "starting_structure": "a guess, made by putting other elements into another crystal's structure, and relaxing or resizing it with learned potentials"}, "ground_state": {"method": "r²SCAN", "program": "dft", "energy_above_hull_meV_per_atom": 29, "band_gap_eV": 5.41, "magnetic_order": "none"}, "notes_on_the_results": {"notes": ["Spin–orbit coupling doesn't change the gap in r²SCAN on this structure, and so is taken not to change HSE06's."], "on_the_method": {"known_error": "In our tests on 19 crystals other than halides to which it gave over 6 eV, HSE06 missed the measured gap, mostly an edge of absorption, by 0.65 eV on average, and was usually too narrow."}}, "run_times": {"this_property": ["HSE06 single point with band energies (25 atoms, 3×3×3 k-mesh, bands at 3 k-points): 36 s on 16 vCPUs (AMD EPYC).", "r²SCAN+SOC single point with band energies (25 atoms, 32 k-points, with a search for the band edges over many further k-points): 46 s on 16 vCPUs (AMD EPYC).", "Together these used 22 vCPU-minutes.", "Of these, the runs added for a study of the band edges with spin–orbit coupling (methods run: r²SCAN+SOC) used 12 vCPU-minutes.", "A calculation may also rest on runs that weren't added for it."]}}